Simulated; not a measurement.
{"formula": "Sr2MnWO6", "space_group": "P2_1/c", "property": "orbital make-up of the electronic states", "method": {"name": "r²SCAN+U (U = 1.7 eV on Mn and 3 eV on W), with Löwdin's projections of the states", "program": "our DFT code", "known_error": "In our tests on eleven compounds of Cr to Ni, VASP's U, which acts on other orbitals than our DFT code's, gave the d states 1 to 9 points more of the valence edge, in one made the lowest empty state another band's, and moved the d states' centre up by up to 0.4 eV and the anion's p down by up to 0.6 in the five where those were compared, while another choice of orbitals often changes a share by 10 to 60% of itself."}, "notes": ["Our DFT code projects the states on free atoms' orbitals, made orthogonal by Löwdin's method, and our own script averages over energy, so counts and shares are approximate.", "A shell's centre is the mean energy of the middle 80% of its filled states, over all its element's atoms, and its marks are the means around their 10% and 90% points. Its count includes its share of the bonds, so a formally empty shell has one too.", "What a shell has below the lowest energy that is counted, as in the 2s bands of N, O and F, is left out, so its count can be short.", "Energies are from the valence-band top, and states are counted down to −12 eV. A shell may have gaps between its marks, so its centre is a mean and needn't be a level. Weight in a distant band can pull a mark far out, and the centre too.", "The U lowers the filled states of the shell that it acts on and raises the empty ones, so these figures depend on its size.", "The shares of the highest filled and the lowest empty state are means over any states that are degenerate with them. Those within 0.3 eV can differ, since a flatter band nearby can outweigh that state.", "The rest of the states lies in shells that aren't named, such as most elements' outer s, or in no orbital, as between the atoms. Most metals' empty p shells aren't projected on, so their neighbours' counts and shares take in part of that weight.", "The empty d shell of Sr is projected on for the shares, and not for the counts.", "The d shell of Sr is wide enough to take in part of the neighbours' states, so its weight in the filled states can be too high.", "These states are calculated without spin–orbit coupling, which would split W 5d.", "The remaining notes are on the crystal's structure and ground state.", "In our tests on oxides of divalent Mn or Ni, the gap in r²SCAN with a U was mostly too narrow, by up to 1.8 eV.", "r²SCAN+U can choose the wrong magnetic order, or give one to a crystal that really has none."], "caution": "The crystal's structure or ground state is in some doubt; see the notes after the results.", "structure": {"cell": {"a": 5.679, "b": 5.694, "c": 9.819, "beta": 125.24}, "sites": [["Sr", "4e", 0.2543, 0.028, 0.7495], ["Mn", "2a", 0, 0, 0], ["W", "2d", 0.5, 0, 0.5], ["O", "4e", 0.2006, 0.0134, 0.2649], ["O", "4e", 0.2664, 0.7039, 0.0326], ["O", "4e", 0.3334, 0.2321, 0.0347]], "relaxed_in": "r²SCAN+U (U = 1.7 eV on Mn and 3 eV on W)", "starting_structure": "a measured one from the Crystallography Open Database"}, "values": {"filled_shells": {"Mn 3d": {"electrons_per_atom": 5.2, "centre_eV": -2.26, "lower_mark_eV": -4.9, "upper_mark_eV": -0.2}, "W 5d": {"electrons_per_atom": 3.0, "centre_eV": -5.46, "lower_mark_eV": -6.3, "upper_mark_eV": -4.1}, "O 2p": {"electrons_per_atom": 5.1, "centre_eV": -3.49, "lower_mark_eV": -5.9, "upper_mark_eV": -1.7}}, "shares_within_0.3_eV_of_the_valence_band_top_percent": {"Mn 3d": 55, "O 2p": 37, "W 5d": 3, "the rest": 5}, "shares_within_0.3_eV_of_the_conduction_band_bottom_percent": {"W 5d": 61, "O 2p": 21, "Mn 3d": 7, "Sr 4d": 6, "the rest": 5}, "shares_of_the_highest_filled_state_percent": {"Mn 3d": 54, "O 2p": 40, "Sr 4d": 1, "the rest": 5}, "shares_of_the_lowest_empty_state_percent": {"W 5d": 61, "O 2p": 18, "Mn 3d": 9, "Sr 4d": 8, "the rest": 5}}, "ground_state": {"method": "r²SCAN+U", "program": "our DFT code", "energy_above_hull_meV_per_atom": 0, "magnetic_order": "antiferromagnetic"}, "notes_on_the_results": {"notes": ["The remaining notes are on the crystal's structure and ground state.", "In rougher runs, whose k-points may differ, another magnetic order has nearly the lowest one's energy, and a gap in r²SCAN+U that is about 0.4 eV narrower."]}, "run_times": {"this_property": ["Our DFT code, r²SCAN+U single point with density of states, 2 runs (40 atoms, 45 k-points, 360-point k-mesh for the density of states, spin-polarised): 2.5 to 2.6 min each on 16 vCPUs (AMD EPYC).", "Of these, the runs added for the analysis of the shells used 41 vCPU-minutes.", "Of these, the runs added for the analysis of the band edges used 41 vCPU-minutes."]}}